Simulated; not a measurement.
{"formula": "Ba6ON2F3", "space_group": "C2/m", "property": "plasma frequency and Fermi velocity", "method": {"name": "r²SCAN", "program": "The DFT code and BoltzTraP2 26.3.1", "known_error": "In our tests on 28 metals, its plasma frequencies missed the measured ones by 13% in the median and were mostly too high, most of all in the magnets Fe and FeSn, at 1.7 and 2.6 times the measured."}, "notes": ["BoltzTraP2 interpolated the bands from 222 irreducible k-points. The sums over the Fermi surface are at 300 K, without spin–orbit coupling. The plasma frequency is Drude's, unscreened. All electrons are taken to have one mean free path λ, which isn't calculated. Correlations that make electrons heavier are left out."], "structure": {"cell": {"a": 6.854, "b": 11.864, "c": 6.941, "beta": 109.23}, "sites": [["Ba", "4i", 0.2587, 0, 0.7694], ["Ba", "8j", 0.2439, 0.1673, 0.23], ["O", "2a", 0, 0, 0], ["N", "4g", 0, 0.3343, 0], ["F", "2d", 0, 0.5, 0.5], ["F", "4h", 0, 0.1728, 0.5]], "relaxed_in": "r²SCAN", "starting_structure": "a calculated one from the Alexandria database"}, "values": {"plasma_frequency_eV": 2.64, "rms_fermi_velocity_1e5_m_per_s": 5.37, "resistivity_times_mean_free_path_1e-16_ohm_m2": 38.9, "lowest_plasma_frequency_eV": 2.41, "highest_plasma_frequency_eV": 2.88, "resistivity_times_mean_free_path_along_best_axis_1e-16_ohm_m2": 32.7, "resistivity_times_mean_free_path_along_worst_axis_1e-16_ohm_m2": 45.7}, "ground_state": {"method": "r²SCAN", "program": "dft", "energy_above_hull_meV_per_atom": 39, "magnetic_order": "none"}, "notes_on_the_results": {"notes": ["The plasma frequency is 2.88 eV at 10° from [101], 2.60 along b and 2.41 at 9° from [10−1], with a root mean square of 2.64. On their own k-mesh, these sums have 0.20 states per eV and atom at the Fermi level.", "The resistivity times λ is 32.7 × 10⁻¹⁶ Ω m² at 9° from [101], 40.7 along b and 45.7 at 9° from [10−1], with a harmonic mean of 38.9.", "The remaining notes are on the crystal's structure and ground state.", "The ground state's Fermi level lies about 0.6 eV above a gap of about 1.2 eV, with 1 electron between them for every 12 atoms."]}, "run_times": {"this_property": ["r²SCAN single point with band energies, 3 runs (12 atoms, 192 k-points): from 12 s (bands at 86 k-points) to 32 s (bands at 320 k-points) on 16 vCPUs (AMD EPYC), summing to 59 s.", "BoltzTraP2, band interpolation and Boltzmann transport, 2 runs (12 atoms, 3 bands): 3 s (86 irreducible k-points) and 3 s (222 irreducible k-points) on 4 vCPUs (AMD EPYC).", "Together these used 16 vCPU-minutes."]}}